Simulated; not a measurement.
{"formula": "NaB3H8", "space_group": "Pmmn", "property": "electric field gradients and quadrupole couplings", "method": {"name": "r²SCAN+rVV10", "program": "dft", "known_error": "In our tests on 74 crystals, 83 quadrupole couplings of various elements lay typically 10% from the measured ones, and within 25% four times in five, though small ones can be far off."}, "notes": ["The gradients are for atoms at rest. Vzz is the tensor's principal value of largest size. A coupling is the size of eQVzz/h, for the isotope's tabulated quadrupole moment Q (Stone, IAEA, INDC(NDS)-0833, 2021). A site's number counts its element's sites in the structure's order.", "Our tests had no ²H.", "The remaining notes are on the crystal's structure and ground state.", "The gap in r²SCAN+rVV10 is typically 20 to 30% too narrow, by our tests."], "caution": "Some of these results are doubtful; see the notes after them.", "structure": {"origin_choice": 2, "cell": {"a": 4.572, "b": 7.515, "c": 5.896}, "sites": [["Na", "2a", 0.25, 0.25, 0.0505], ["B", "2b", 0.25, 0.75, 0.5152], ["B", "4e", 0.25, 0.6317, 0.2528], ["H", "4e", 0.25, 0.5668, 0.4507], ["H", "4f", 0.5267, 0.25, 0.3783], ["H", "8g", 0.0278, 0.5673, 0.1789]], "relaxed_in": "r²SCAN+rVV10", "starting_structure": "a calculated one from the Materials Project"}, "values": {"sites": {"Na": {"Vzz_1e21_V_per_m2": 0.133, "asymmetry": 0.76, "isotope": "23Na", "quadrupole_coupling_size_MHz": 0.335, "highest_NQR_line_MHz": 0.183}, "B1": {"Vzz_1e21_V_per_m2": 1.91, "asymmetry": 0.78, "Vzz_axis": "along b", "isotope": "11B", "quadrupole_coupling_size_MHz": 1.88, "highest_NQR_line_MHz": 1.03}, "B2": {"Vzz_1e21_V_per_m2": 1.04, "asymmetry": 0.24, "Vzz_axis": "at 73° to the line to its nearest atom, an H", "isotope": "11B", "quadrupole_coupling_size_MHz": 1.02, "highest_NQR_line_MHz": 0.513}, "H1": {"Vzz_1e21_V_per_m2": 1.19, "asymmetry": 0.89, "isotope": "2H", "quadrupole_coupling_size_MHz": 0.082, "highest_NQR_line_MHz": 0.08}, "H2": {"Vzz_1e21_V_per_m2": 2.1, "asymmetry": 0.01, "isotope": "2H", "quadrupole_coupling_size_MHz": 0.145, "highest_NQR_line_MHz": 0.109}, "H3": {"Vzz_1e21_V_per_m2": 1.92, "asymmetry": 0.04, "isotope": "2H", "quadrupole_coupling_size_MHz": 0.133, "highest_NQR_line_MHz": 0.101}}}, "ground_state": {"method": "r²SCAN+rVV10", "program": "dft", "energy_above_hull_meV_per_atom": 62, "magnetic_order": "none"}, "notes_on_the_results": {"notes": ["By Löwdin's projections, B1's p orbital along the axis of Vzz holds 0.63 electrons, and the two across it 0.91 each on average; B2's p orbital along the axis of Vzz holds 0.78 electrons, and the two across it 0.95 each on average. These counts move charge from anions to cations, so they compare only between sites with like neighbours, and to about 0.03 electron. In our tests such counts followed large changes of a gradient, but not always those of about 10%.", "Where the asymmetry is near 1, Vzz's sign and axis say little.", "The remaining notes are on the crystal's structure and ground state.", "Another structure of this formula, a measured one (COD 4337144) in space group Pmn2_1, lies 6 meV per atom below the crystal."]}, "run_times": {"this_property": ["r²SCAN+rVV10 single point with electric field gradients (24 atoms, 200 k-points): 5 s on 16 vCPUs (AMD EPYC).", "r²SCAN+rVV10 single point (24 atoms, 200 k-points): 7 s on 16 vCPUs (AMD EPYC).", "Together these used 3.2 vCPU-minutes."]}}